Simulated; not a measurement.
{"material": "amorphous SiO₂/largely crystalline HfO₂ with an oxide layer of 50% La and 50% Sr", "family": "dipole layers between amorphous silica and largely crystalline hafnia", "design": {"dopant": "La", "codopant": "Sr", "share": 50}, "added_cations_1e14_per_cm2": {"La": 3.63, "Sr": 3.63}, "method": "Learned potentials made this structure. NEP89 quenched the two films, and PET-MAD relaxed them, and then, with every mass set to 25 u, melted the middle of the stack at 5000 K, held it at 3200 K for 4.5 ps, cooled it to 1400 K in 9 ps and then to 100 K, and relaxed it. r²SCAN at 500 eV (PAW, Γ point, dipole correction) then relaxed it for up to 12 steps, towards 0.12 eV/Å. Atoms tagged 0 stayed where the potentials put them, and those tagged 2 moved as one body. The undoped stacks' and crystalline oxides' values were calculated beforehand in the DFT code, with the same PAW files. A threshold shift is the vacuum step of a blank, which is the same stack with a layer of HfO₂, less this stack's.", "check_against_measurements": "This method missed its check: for six elements, differences between mean shifts were 0.32 V off, where 0.25 was allowed and predicting no change gives 0.44. That supports a large change's direction, and not its size. The other quantities are unchecked. Measured with Sr alone, in other stacks: the most negative of five caps of unknown dose (Kirsch et al., Applied Physics Letters, 2008), whose shifts were 0.25 to 0.6 V in size (Sivasubramani et al., VLSI Symposium 2007).", "limits": "There is no silicon channel, gate metal or fixed charge, and the layer was put at the interface by hand. The potentials have no explicit long-range electrostatics. PET-MAD's energies favour large dipoles more than r²SCAN's do, so it probably exaggerates differences between layers. The slab's free faces can set its gap. The melt's height is fixed by an assumed volume for each oxide, which the added thickness mostly repeats.", "note": "This is one small glass. Its step scatters from glass to glass by 0.6 to 1.2 V, depending on the layer, so only the mean of many is a prediction. A state's shares are as the DFT code divides it among the atoms, and another division would give other shares.", "zero_of_the_shifts": "The blank only adds HfO₂ to HfO₂, which should shift nothing, yet its vacuum step lies 0.26 ± 0.05 V from that of the stack with no layer, for an unknown cause. So the zero of these shifts is unsure by about that much, and those from the blank were mostly more negative than the measured ones.", "threshold_shift_of_all_cells_V": {"mean": -0.976, "standard_error": 0.083, "cells": 127, "mean_from_the_stack_with_no_layer": -0.716}, "r2SCAN": {"vacuum_step_hafnia_less_silica_eV": 0.642, "slab_gap_eV": 3.589, "highest_filled_state_shares": {"Si": 0.0, "O": 0.95, "Hf": 0.04, "Sr": 0.0, "La": 0.0}, "lowest_empty_state_shares": {"Si": 0.26, "O": 0.7, "Hf": 0.0, "Sr": 0.03, "La": 0.01}, "threshold_shift_V": -2.168, "largest_force_left_eV_per_angstrom": 0.064, "dopants": {"La": {"effective_coordination_number": 4.85, "oxygen_bond_angstrom": 2.382, "share_of_its_oxygens_on_Si": 0.33, "share_of_its_oxygens_on_Hf": 0.72}, "Sr": {"effective_coordination_number": 4.88, "oxygen_bond_angstrom": 2.498, "share_of_its_oxygens_on_Si": 0.63, "share_of_its_oxygens_on_Hf": 0.37}}, "Si_O_Si_bridges": 43, "oxygens_on_one_Si": 10, "O_O_bonds": 0}, "structure_from_the_learned_potentials": {"cell_angstrom": [10.5, 10.5, 29.0], "elements": "Si Si O O Si O Si O Si Si O O O O O O Si O O Si O O Si O O O O O Si O O O O Si O O Si Si O O Si O Si Si O O Si Si O O O O O O Si O O O O O O O Si O O Si O Si Si O O Si O O O Hf Hf O Hf Hf O Hf Hf O O O O O O Hf O O O O O O O O O Hf Hf O O O Hf Hf O O O Hf O O O O Hf O Hf O O Hf Hf O Hf Hf Hf Hf O O O O O Hf O Hf O O O O O Hf O O O Hf Sr O La O O Sr Sr O La O O La O O O Sr O La", "tags": "101011110001111000100001101100000001100111100011101010011100011000010001112212221112122122111221222121121112122221211122121121211122221121211122111111111111111111", "positions_angstrom": [[7.619, 5.469, 14.461], [3.743, 7.962, 6.079], [3.26, 6.855, 15.137], [6.683, 7.696, 7.974], [5.308, 4.145, 13.465], [1.244, 7.7, 9.49], [6.763, 9.917, 12.087], [2.734, 5.661, 9.216], [7.82, 4.75, 7.132], [2.595, 2.684, 7.408], [5.491, 1.182, 6.245], [0.392, 9.956, 12.916], [5.304, 2.998, 12.318], [2.613, 8.339, 12.731], [6.085, 10.156, 10.589], [7.615, 5.301, 8.65], [2.109, 6.927, 8.388], [10.08, 1.79, 8.245], [6.354, 6.588, 10.462], [6.416, 6.373, 8.858], [4.412, 10.348, 8.207], [3.906, 3.559, 7.727], [4.159, 0.345, 6.671], [6.156, 0.069, 13.418], [6.515, 8.264, 12.374], [9.396, 4.462, 6.968], [2.524, 10.21, 14.671], [4.235, 1.449, 10.419], [6.806, 7.455, 6.362], [1.114, 6.364, 7.256], [6.284, 1.548, 8.742], [2.072, 2.208, 8.844], [2.573, 7.153, 5.227], [4.028, 4.717, 8.848], [5.128, 5.672, 8.195], [0.162, 1.058, 10.773], [0.094, 8.812, 9.15], [6.64, 1.864, 7.176], [7.368, 5.939, 6.106], [8.382, 10.416, 12.099], [9.963, 10.278, 11.618], [9.68, 2.541, 14.672], [1.704, 6.506, 15.008], [9.496, 8.738, 6.434], [3.752, 9.564, 5.779], [1.523, 3.654, 6.735], [1.687, 9.179, 13.726], [0.754, 1.224, 9.224], [4.502, 4.12, 10.236], [0.493, 5.216, 5.039], [7.838, 6.082, 12.895], [6.892, 3.44, 6.899], [8.993, 5.193, 15.278], [9.544, 8.254, 7.995], [1.056, 6.641, 5.664], [6.772, 4.098, 14.183], [9.833, 9.056, 10.542], [0.958, 10.154, 8.775], [3.296, 7.754, 7.643], [2.926, 1.389, 6.518], [8.011, 1.134, 6.779], [1.377, 5.502, 13.791], [4.088, 2.86, 11.222], [10.473, 7.84, 5.482], [5.292, 7.533, 5.746], [9.605, 1.288, 6.751], [10.063, 10.273, 6.369], [5.24, 0.565, 9.499], [0.107, 3.94, 6.031], [7.954, 8.522, 5.892], [10.096, 2.412, 5.642], [6.556, 6.649, 12.069], [2.956, 4.233, 18.186], [6.15, 0.665, 18.482], [1.863, 4.132, 22.144], [8.583, 0.631, 23.526], [7.001, 2.556, 18.238], [4.581, 7.636, 21.951], [3.336, 0.633, 23.536], [5.997, 2.382, 22.425], [8.133, 7.455, 18.171], [9.898, 3.524, 16.402], [1.758, 2.449, 18.476], [9.834, 4.135, 21.94], [0.499, 2.471, 20.29], [9.833, 0.634, 21.944], [4.632, 2.386, 23.902], [5.728, 9.291, 20.222], [4.582, 0.637, 21.948], [0.75, 5.883, 22.426], [0.245, 7.598, 18.222], [8.478, 9.62, 19.366], [8.468, 2.322, 19.763], [9.831, 7.634, 21.941], [1.862, 7.635, 22.146], [3.282, 9.465, 19.746], [9.88, 2.386, 23.9], [7.44, 9.384, 23.95], [7.44, 5.879, 23.955], [6.756, 9.237, 17.948], [5.997, 9.383, 22.428], [5.709, 4.255, 18.315], [1.279, 2.732, 16.428], [2.19, 2.383, 23.961], [9.532, 7.794, 19.814], [9.729, 0.648, 19.837], [0.336, 4.125, 18.324], [2.191, 9.384, 23.96], [0.377, 9.362, 20.318], [3.335, 7.633, 23.537], [7.112, 0.633, 22.134], [4.582, 4.14, 21.95], [1.862, 0.633, 22.147], [3.214, 2.36, 20.001], [0.749, 2.383, 22.429], [5.742, 2.47, 20.234], [7.0, 5.888, 18.83], [5.696, 5.88, 20.359], [9.881, 9.379, 23.9], [8.586, 7.629, 23.527], [9.539, 4.13, 19.868], [7.439, 2.38, 23.949], [4.533, 0.653, 19.788], [4.292, 7.642, 19.8], [0.748, 9.382, 22.429], [1.676, 5.882, 18.582], [7.112, 4.133, 22.135], [2.986, 7.356, 18.126], [3.169, 5.866, 20.113], [3.277, 0.988, 17.926], [7.109, 7.631, 22.142], [3.335, 4.133, 23.536], [9.881, 5.88, 23.897], [8.585, 4.13, 23.525], [0.464, 5.9, 20.25], [0.532, 0.766, 18.339], [4.632, 5.884, 23.912], [8.26, 4.401, 18.112], [2.189, 5.884, 23.957], [4.281, 4.106, 19.869], [8.725, 2.074, 17.107], [8.444, 5.928, 20.213], [4.634, 9.386, 23.906], [5.995, 5.881, 22.433], [4.496, 5.369, 16.462], [1.051, 5.928, 16.396], [9.326, 7.484, 16.208], [5.275, 5.751, 12.719], [2.682, 3.223, 11.841], [1.536, 3.026, 13.924], [4.91, 8.399, 14.453], [0.909, 8.043, 14.767], [7.983, 1.085, 15.081], [8.071, 9.494, 16.385], [5.648, 7.408, 18.243], [1.902, 9.403, 17.954], [6.784, 6.554, 15.325], [5.275, 9.62, 16.51], [4.12, 3.917, 14.498], [2.707, 6.05, 11.941], [6.252, 2.187, 16.313], [4.336, 1.075, 15.92]]}, "structure_after_r2SCAN": {"cell_angstrom": [10.5, 10.5, 29.0], "elements": "Si Si O O Si O Si O Si Si O O O O O O Si O O Si O O Si O O O O O Si O O O O Si O O Si Si O O Si O Si Si O O Si Si O O O O O O Si O O O O O O O Si O O Si O Si Si O O Si O O O Hf Hf O Hf Hf O Hf Hf O O O O O O Hf O O O O O O O O O Hf Hf O O O Hf Hf O O O Hf O O O O Hf O Hf O O Hf Hf O Hf Hf Hf Hf O O O O O Hf O Hf O O O O O Hf O O O Hf Sr O La O O Sr Sr O La O O La O O O Sr O La", "tags": "101011110001111000100001101100000001100111100011101010011100011000010001112212221112122122111221222121121112122221211122121121211122221121211122111111111111111111", "positions_angstrom": [[7.436, 5.737, 14.326], [3.743, 7.962, 6.079], [3.014, 7.143, 14.412], [6.683, 7.696, 7.974], [5.122, 4.364, 13.38], [1.246, 7.72, 9.483], [6.629, 9.998, 11.934], [2.74, 5.673, 9.204], [7.82, 4.75, 7.132], [2.595, 2.684, 7.408], [5.491, 1.182, 6.245], [0.096, 10.326, 12.936], [5.185, 3.088, 12.368], [2.371, 8.967, 12.429], [6.02, 10.048, 10.415], [7.615, 5.301, 8.65], [2.109, 6.927, 8.388], [10.08, 1.79, 8.245], [6.298, 6.707, 10.407], [6.416, 6.373, 8.858], [4.412, 10.348, 8.207], [3.906, 3.559, 7.727], [4.159, 0.345, 6.671], [5.927, 0.27, 13.126], [6.383, 8.386, 12.331], [9.396, 4.462, 6.968], [2.224, 10.476, 14.673], [4.267, 1.444, 10.43], [6.806, 7.455, 6.362], [1.114, 6.364, 7.256], [6.284, 1.548, 8.742], [2.072, 2.208, 8.844], [2.573, 7.153, 5.227], [4.028, 4.717, 8.848], [5.128, 5.672, 8.195], [0.054, 1.167, 10.703], [0.091, 8.841, 9.167], [6.64, 1.864, 7.176], [7.368, 5.939, 6.106], [8.209, 10.535, 11.892], [9.805, 10.435, 11.54], [9.289, 2.91, 14.328], [1.434, 6.821, 14.578], [9.496, 8.738, 6.434], [3.752, 9.564, 5.779], [1.523, 3.654, 6.735], [1.45, 9.563, 13.582], [0.754, 1.247, 9.222], [4.475, 4.084, 10.221], [0.493, 5.216, 5.039], [7.74, 6.212, 12.744], [6.892, 3.44, 6.899], [8.818, 5.552, 15.121], [9.544, 8.254, 7.995], [1.056, 6.641, 5.664], [6.576, 4.367, 14.118], [9.839, 9.121, 10.555], [0.961, 10.173, 8.78], [3.296, 7.754, 7.643], [2.926, 1.389, 6.518], [8.011, 1.134, 6.779], [1.017, 5.894, 13.324], [4.022, 2.848, 11.224], [10.473, 7.84, 5.482], [5.292, 7.533, 5.746], [9.605, 1.288, 6.751], [10.063, 10.273, 6.369], [5.212, 0.576, 9.467], [0.107, 3.94, 6.031], [7.954, 8.522, 5.892], [10.096, 2.412, 5.642], [6.432, 6.787, 12.006], [2.611, 4.689, 17.814], [5.868, 1.14, 18.201], [1.504, 4.643, 21.708], [8.223, 1.142, 23.09], [6.618, 3.037, 17.911], [4.222, 8.148, 21.514], [2.976, 1.144, 23.099], [5.637, 2.893, 21.989], [7.81, 7.943, 17.781], [9.575, 3.809, 16.09], [1.438, 2.928, 18.135], [9.474, 4.646, 21.504], [0.16, 2.966, 19.866], [9.473, 1.145, 21.507], [4.272, 2.897, 23.466], [5.391, 9.736, 19.767], [4.222, 1.148, 21.512], [0.39, 6.394, 21.989], [-0.07, 8.063, 17.732], [8.149, 10.108, 18.935], [8.129, 2.811, 19.404], [9.471, 8.145, 21.504], [1.503, 8.146, 21.709], [2.948, 9.954, 19.278], [9.521, 2.896, 23.464], [7.081, 9.895, 23.513], [7.08, 6.39, 23.518], [6.412, 9.73, 17.62], [5.637, 9.894, 21.991], [5.345, 4.767, 17.89], [0.992, 3.112, 16.019], [1.83, 2.894, 23.525], [9.228, 8.265, 19.382], [9.377, 1.136, 19.405], [0.0, 4.584, 17.907], [1.831, 9.895, 23.524], [0.027, 9.847, 19.874], [2.975, 8.144, 23.101], [6.752, 1.144, 21.698], [4.222, 4.651, 21.514], [1.502, 1.144, 21.711], [2.873, 2.853, 19.644], [0.39, 2.894, 21.993], [5.393, 3.01, 19.796], [6.666, 6.369, 18.402], [5.341, 6.394, 19.914], [9.522, 9.89, 23.464], [8.226, 8.14, 23.09], [9.18, 4.616, 19.453], [7.079, 2.892, 23.512], [4.175, 1.141, 19.37], [3.949, 8.137, 19.359], [0.389, 9.893, 21.992], [1.342, 6.366, 18.157], [6.753, 4.644, 21.699], [2.677, 7.828, 17.638], [2.81, 6.382, 19.675], [2.971, 1.512, 17.563], [6.749, 8.142, 21.706], [2.975, 4.644, 23.1], [9.521, 6.391, 23.461], [8.225, 4.641, 23.088], [0.099, 6.429, 19.799], [0.215, 1.253, 17.926], [4.272, 6.395, 23.476], [7.896, 4.828, 17.744], [1.829, 6.395, 23.52], [3.941, 4.611, 19.459], [8.352, 2.423, 16.797], [8.087, 6.411, 19.795], [4.274, 9.896, 23.47], [5.635, 6.392, 21.997], [4.037, 5.898, 16.171], [1.018, 6.23, 16.007], [8.976, 7.992, 15.821], [5.134, 5.891, 12.558], [2.566, 3.044, 11.76], [1.052, 3.448, 13.533], [4.717, 8.865, 14.323], [0.668, 8.344, 14.472], [7.522, 1.502, 14.783], [7.751, 9.918, 15.968], [5.308, 7.898, 17.784], [1.582, 9.905, 17.454], [6.58, 6.893, 15.06], [4.998, 10.239, 16.174], [3.866, 4.213, 14.339], [2.684, 6.679, 11.871], [5.847, 2.625, 16.02], [3.866, 1.714, 15.51]]}, "run_times": ["melt and quench of 2 cells with the learned potential PET-MAD, 64 runs (162 atoms): 2,197 to 5,242 s each on 4 vCPUs (AMD EPYC, Intel Xeon).", "r²SCAN relaxation, 128 runs (162 atoms): 117 to 1,333 s each on 16 vCPUs (AMD EPYC, Intel Xeon).", "HSE06 single point, 4 runs (162 atoms): 443 to 691 s each on 16 vCPUs (AMD EPYC)."]}